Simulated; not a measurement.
{"material": "amorphous Sr₀.₈Al₀.₂O₀.₈N₀.₂ on 4H-SiC", "family": "amorphous insulators on GaN and silicon carbide", "design": {"channel": "4H-SiC", "host": "Sr", "guest": "Al", "share": 0.2, "nitrogen": 0.2}, "what": "one cell of amorphous Sr₀.₈Al₀.₂O₀.₈N₀.₂", "formula": "Al11Sr44N11O44", "method": "Quenched from the melt with the learned potential PET-MAD, which also gave the vibrations, and relaxed with its cell in r²SCAN (our DFT code). The gap with vibrations is from one snapshot, so its difference from the gap at rest is noisy. A gap is at Γ. It passes over one filled level for every 20 anions, and up to as many empty ones that are spread over fewer than ten atoms. The optical permittivity is from r²SCAN in VASP.", "check_against_measurements": {"summary": "Barriers for holes were compared with 18 photoemission values from three groups, mostly of simple oxides on GaN. A change of insulator within one group's values was 0.63 eV off, against 1.03 eV for predicting no change, but among the metal oxides alone it was hardly better than predicting no change. Barriers for electrons failed the same check (1.6 eV off, no better than no change), and oxynitrides, the interface's own dipole and the other properties are unchecked.", "properties": {"barrier for holes": {"bar": "missed, with an error in a change of 0.63 eV, where 0.5 was allowed and predicting no change gives 1.03", "least_change_taken_as_resolved": "0.65 eV"}}, "failed": {"barrier for electrons": "an error in a change of 1.63 eV, against a bar of 0.50 and 1.60 for predicting no change"}}, "known_limit": "Against 12 measured cases on GaN and SiC, ten of this method's conduction edges were within about 0.8 eV, as often high as low. MgO's was about 3 eV too low, and that of an oxide of Al and Ti 1.5 eV too high. So a change in the barrier for electrons between insulators was no better than predicting none.", "caveats": ["By our own rule, a cell is partly crystallised if its cations' strongest Bragg peak is over half a perfect crystal's. Glassy ones have 0.15 to 0.4 of it, and some lie between.", "The hybrid's gaps of these glasses can miss those of real films by about 2 eV either way. Silica's is 9.9 eV against a measured 8.9 (Afanas'ev and Stesmans, 2000), and MgO's barriers on GaN are 2.3 eV for holes and 0.1 for electrons, against a measured 1.2 and 2.8 (Supardan and colleagues, 2019)."], "quench_ps": 13.8, "partly_crystallised": false, "gap_ev": {"r2scan": 1.343, "hse06": 2.056, "dielectric_dependent_pbe0": 2.911, "dielectric_dependent_pbe0_with_vibrations": 2.964}, "cations": {"Al": {"anions_around": 4.0, "median_bond_angstrom": 1.816}, "Sr": {"anions_around": 5.25, "median_bond_angstrom": 2.543}}, "largest_force_left_ev_angstrom": 0.015, "structure_from_learned_potential": {"lattice_angstrom": [[12.642, 0.0, 0.0], [0.0, 12.642, 0.0], [0.0, 0.0, 12.642]], "sites_fractional": [["Al", 0.1614, 0.0454, 0.9184], ["Sr", 0.5174, 0.9712, 0.7737], ["O", 0.5, 0.167, 0.7378], ["Sr", 0.2494, 0.5911, 0.1841], ["O", 0.5863, 0.2634, 0.3287], ["Sr", 0.4743, 0.3567, 0.6739], ["O", 0.2339, 0.4585, 0.3241], ["O", 0.3588, 0.1736, 0.4273], ["Sr", 0.7395, 0.3728, 0.3981], ["O", 0.3171, 0.1784, 0.1154], ["Sr", 0.661, 0.8566, 0.9741], ["O", 0.4603, 0.8315, 0.9415], ["Sr", 0.3024, 0.6152, 0.6116], ["Sr", 0.2731, 0.8136, 0.8685], ["O", 0.1519, 0.2143, 0.5865], ["Sr", 0.9934, 0.3285, 0.5695], ["Sr", 0.939, 0.2248, 0.8633], ["Sr", 0.5415, 0.1677, 0.5071], ["Sr", 0.1187, 0.8401, 0.11], ["Sr", 0.8711, 0.7246, 0.5616], ["Sr", 0.8575, 0.0096, 0.3999], ["O", 0.9629, 0.1556, 0.468], ["Sr", 0.2521, 0.5435, 0.9141], ["Sr", 0.4417, 0.4913, 0.3586], ["O", 0.8794, 0.4998, 0.92], ["Sr", 0.4336, 0.1515, 0.2603], ["N", 0.6548, 0.7595, 0.1603], ["Al", 0.6676, 0.0976, 0.0179], ["O", 0.7632, 0.9982, 0.055], ["Sr", 0.159, 0.2687, 0.0447], ["O", 0.6697, 0.8148, 0.7925], ["N", 0.2913, 0.0018, 0.9702], ["Sr", 0.7029, 0.1901, 0.7306], ["Sr", 0.0856, 0.5476, 0.4127], ["Sr", 0.6938, 0.3815, 0.9181], ["O", 0.156, 0.7329, 0.2679], ["Al", 0.6759, 0.1601, 0.2944], ["Al", 0.0586, 0.0585, 0.1853], ["O", 0.8083, 0.2026, 0.3119], ["O", 0.9458, 0.5253, 0.1374], ["O", 0.2268, 0.9237, 0.4651], ["Sr", 0.8439, 0.8533, 0.1536], ["Al", 0.4697, 0.4562, 0.8909], ["N", 0.9528, 0.3789, 0.3882], ["O", 0.7369, 0.1913, 0.9406], ["Sr", 0.0582, 0.5717, 0.6852], ["Al", 0.6184, 0.9332, 0.4609], ["O", 0.1948, 0.6651, 0.7663], ["Sr", 0.8219, 0.6878, 0.8428], ["O", 0.1908, 0.0089, 0.2111], ["Al", 0.2907, 0.0397, 0.1153], ["Al", 0.8891, 0.4328, 0.0482], ["O", 0.0222, 0.3926, 0.7716], ["Sr", 0.5177, 0.6917, 0.7976], ["O", 0.5135, 0.3594, 0.9831], ["N", 0.7587, 0.4014, 0.1014], ["Sr", 0.2624, 0.344, 0.4748], ["O", 0.4011, 0.4696, 0.5376], ["N", 0.5487, 0.0338, 0.9676], ["N", 0.9265, 0.7783, 0.0045], ["N", 0.8638, 0.5596, 0.6928], ["Sr", 0.9348, 0.9374, 0.8954], ["Sr", 0.3299, 0.8403, 0.3045], ["O", 0.915, 0.8079, 0.735], ["Sr", 0.5931, 0.9463, 0.2051], ["O", 0.9817, 0.9539, 0.2459], ["Sr", 0.3878, 0.9272, 0.5562], ["O", 0.9573, 0.9171, 0.5373], ["Sr", 0.7764, 0.9224, 0.6653], ["Sr", 0.5898, 0.3585, 0.1572], ["N", 0.4066, 0.9561, 0.1563], ["Sr", 0.8482, 0.2034, 0.1202], ["Sr", 0.4698, 0.7023, 0.0897], ["O", 0.3898, 0.7982, 0.6931], ["O", 0.1454, 0.178, 0.8736], ["Sr", 0.0216, 0.0707, 0.6321], ["O", 0.5877, 0.9879, 0.589], ["Al", 0.9469, 0.2356, 0.3518], ["Al", 0.4318, 0.9544, 0.009], ["O", 0.501, 0.8698, 0.4102], ["Sr", 0.4241, 0.1976, 0.9239], ["N", 0.569, 0.488, 0.7875], ["Sr", 0.0739, 0.8401, 0.3975], ["O", 0.3535, 0.3923, 0.829], ["O", 0.2155, 0.7053, 0.0209], ["O", 0.0649, 0.0436, 0.0354], ["O", 0.056, 0.6931, 0.5305], ["Sr", 0.7659, 0.5786, 0.1854], ["O", 0.1725, 0.4583, 0.0604], ["O", 0.8663, 0.0796, 0.7423], ["Sr", 0.1933, 0.3093, 0.7442], ["O", 0.645, 0.1529, 0.1542], ["O", 0.6521, 0.3074, 0.5728], ["O", 0.8093, 0.3433, 0.7655], ["N", 0.0326, 0.1905, 0.2384], ["Sr", 0.0903, 0.828, 0.672], ["O", 0.1162, 0.9538, 0.8208], ["N", 0.6501, 0.0428, 0.3698], ["Al", 0.8943, 0.452, 0.7861], ["O", 0.1551, 0.4652, 0.5735], ["O", 0.7262, 0.8426, 0.4748], ["Sr", 0.0622, 0.395, 0.2189], ["O", 0.4164, 0.6597, 0.2701], ["Sr", 0.1797, 0.1047, 0.4124], ["O", 0.433, 0.5789, 0.9486], ["Sr", 0.0332, 0.618, 0.004], ["O", 0.9672, 0.3185, 0.0297], ["Sr", 0.6978, 0.4744, 0.6481], ["Sr", 0.5955, 0.7096, 0.3448], ["O", 0.635, 0.518, 0.3231]]}, "structure_after_r2scan": {"lattice_angstrom": [[12.775, 0.31, -0.246], [0.31, 12.552, 0.457], [-0.246, 0.457, 12.647]], "sites_fractional": [["Al", 0.1643, 0.0499, 0.9203], ["Sr", 0.5147, 0.9714, 0.7811], ["O", 0.4802, 0.1591, 0.7358], ["Sr", 0.2658, 0.5774, 0.1817], ["O", 0.5744, 0.291, 0.3176], ["Sr", 0.4821, 0.345, 0.687], ["O", 0.215, 0.447, 0.3143], ["O", 0.3517, 0.1474, 0.4371], ["Sr", 0.7388, 0.3337, 0.4396], ["O", 0.3106, 0.1734, 0.1166], ["Sr", 0.6746, 0.8563, 0.9877], ["O", 0.4686, 0.8233, 0.963], ["Sr", 0.3183, 0.5643, 0.6372], ["Sr", 0.2758, 0.8222, 0.8684], ["O", 0.1342, 0.2216, 0.5739], ["Sr", 0.9901, 0.3595, 0.5509], ["Sr", 0.9516, 0.2248, 0.866], ["Sr", 0.5272, 0.1674, 0.5226], ["Sr", 0.1256, 0.8406, 0.107], ["Sr", 0.8663, 0.7222, 0.5504], ["Sr", 0.8645, 0.0235, 0.3908], ["O", 0.9068, 0.1942, 0.4809], ["Sr", 0.2511, 0.5545, 0.9166], ["Sr", 0.4883, 0.4626, 0.3808], ["O", 0.8793, 0.5018, 0.9056], ["Sr", 0.4278, 0.1413, 0.2699], ["N", 0.6701, 0.7512, 0.1814], ["Al", 0.6523, 0.099, 0.0283], ["O", 0.7472, 0.9996, 0.0876], ["Sr", 0.1566, 0.273, 0.037], ["O", 0.6739, 0.8214, 0.8032], ["N", 0.2898, 0.9934, 0.9813], ["Sr", 0.7048, 0.1885, 0.7523], ["Sr", 0.1012, 0.5686, 0.3968], ["Sr", 0.6906, 0.3932, 0.9019], ["O", 0.1685, 0.7168, 0.2674], ["Al", 0.659, 0.1774, 0.2883], ["Al", 0.055, 0.0572, 0.1841], ["O", 0.7925, 0.2094, 0.2993], ["O", 0.9415, 0.5179, 0.1277], ["O", 0.2484, 0.8934, 0.4547], ["Sr", 0.8525, 0.836, 0.1566], ["Al", 0.4615, 0.4666, 0.8706], ["N", 0.9333, 0.3939, 0.36], ["O", 0.7204, 0.1914, 0.9474], ["Sr", 0.0594, 0.5809, 0.6776], ["Al", 0.6231, 0.9444, 0.4638], ["O", 0.1998, 0.6719, 0.7532], ["Sr", 0.8272, 0.6919, 0.8315], ["O", 0.1877, 0.0028, 0.2122], ["Al", 0.2905, 0.0334, 0.1227], ["Al", 0.8798, 0.4358, 0.0382], ["O", 0.0205, 0.3903, 0.7611], ["Sr", 0.5203, 0.7062, 0.8101], ["O", 0.5071, 0.3448, 0.9403], ["N", 0.749, 0.4076, 0.0894], ["Sr", 0.2578, 0.3303, 0.466], ["O", 0.3979, 0.4271, 0.5341], ["N", 0.5411, 0.0299, 0.9771], ["N", 0.9146, 0.7799, 0.9927], ["N", 0.8598, 0.5619, 0.6749], ["Sr", 0.9466, 0.9321, 0.8758], ["Sr", 0.3478, 0.819, 0.3106], ["O", 0.9223, 0.8126, 0.7095], ["Sr", 0.601, 0.9431, 0.2166], ["O", 0.9827, 0.946, 0.2321], ["Sr", 0.3969, 0.9311, 0.5505], ["O", 0.0221, 0.9702, 0.5058], ["Sr", 0.7657, 0.9287, 0.6705], ["Sr", 0.5722, 0.3573, 0.1197], ["N", 0.4106, 0.9505, 0.17], ["Sr", 0.8364, 0.202, 0.1146], ["Sr", 0.5044, 0.6796, 0.1001], ["O", 0.398, 0.8378, 0.7203], ["O", 0.1593, 0.1865, 0.8716], ["Sr", 0.0035, 0.0975, 0.6289], ["O", 0.5877, 0.9874, 0.5911], ["Al", 0.9278, 0.2475, 0.3467], ["Al", 0.433, 0.9445, 0.0236], ["O", 0.5218, 0.8627, 0.417], ["Sr", 0.4102, 0.1836, 0.9215], ["N", 0.5541, 0.5112, 0.7691], ["Sr", 0.0883, 0.8435, 0.3804], ["O", 0.3402, 0.431, 0.7986], ["O", 0.2073, 0.7053, 0.0175], ["O", 0.0642, 0.0588, 0.0313], ["O", 0.0448, 0.7043, 0.5145], ["Sr", 0.7981, 0.5224, 0.238], ["O", 0.1724, 0.4584, 0.0574], ["O", 0.8594, 0.0756, 0.7525], ["Sr", 0.1928, 0.3141, 0.727], ["O", 0.6216, 0.166, 0.1511], ["O", 0.64, 0.3016, 0.5927], ["O", 0.8105, 0.3427, 0.7685], ["N", 0.0181, 0.1749, 0.2582], ["Sr", 0.1035, 0.8372, 0.6466], ["O", 0.1208, 0.9644, 0.822], ["N", 0.6294, 0.063, 0.372], ["Al", 0.8924, 0.452, 0.7746], ["O", 0.1596, 0.4695, 0.5705], ["O", 0.7481, 0.8736, 0.4814], ["Sr", 0.0641, 0.386, 0.2153], ["O", 0.4409, 0.632, 0.2736], ["Sr", 0.1706, 0.0837, 0.4188], ["O", 0.4366, 0.5658, 0.9608], ["Sr", 0.03, 0.6188, 0.0046], ["O", 0.9596, 0.3161, 0.0277], ["Sr", 0.6844, 0.4915, 0.6272], ["Sr", 0.6116, 0.7014, 0.3601], ["O", 0.6639, 0.5198, 0.4236]]}, "run_times": ["r²SCAN and HSE06 on the channel's crystal in our DFT code (8 atoms): 8 s on 16 vCPUs (Intel Xeon).", "melt, quench and vibrations of the glass with PET-MAD, 6 runs (110 atoms): 1,805 to 2,743 s each on 4 vCPUs (AMD EPYC).", "r²SCAN relaxation of the glass in our DFT code, 5 runs (110 atoms): 132 to 558 s each on 16 vCPUs (AMD EPYC, Intel Xeon).", "levels of the glass in our DFT code, once with HSE06 and twice with dielectric-dependent PBE0, 5 runs (110 atoms): 309 to 393 s each on 16 vCPUs (AMD EPYC).", "r²SCAN relaxation of the glass in our DFT code, with no result: 374 s on 16 vCPUs (Intel Xeon).", "melt and quench of the insulator on the channel with PET-MAD, 10 runs (279 atoms): 952 to 2,575 s each on 16 vCPUs (AMD EPYC).", "r²SCAN relaxation of the stack in our DFT code, 10 runs (375 atoms): 271 to 1,254 s each on 16 vCPUs (AMD EPYC, Intel Xeon)."]}